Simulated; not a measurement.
{"formula": "Ba3Tm4O9", "space_group": "R32", "property": "elastic stiffness", "method": {"name": "r²SCAN, from the stresses under strains of about 1% with the atoms relaxed, at 0 K", "program": "our DFT code", "known_error": "In our tests of r²SCAN on semiconductors and insulators without moments, the bulk modulus was typically 6% from the measured one (167 crystals), and the shear modulus 4%, mostly too high (57)."}, "notes": ["The constants are the independent ones, in Voigt's notation, with x along a and y in the plane of a and b.", "The first three moduli are a polycrystal's, as Hill's means of Reuss's and Voigt's bounds, and they give the sound speeds and the Debye temperature. The hydrostatic bulk modulus is a single crystal's, in the limit of zero pressure. The minimum conductivity is Cahill's estimate of what vibrations alone would carry in the same solid fully disordered, at high temperature, and isn't the crystal's.", "An elastically stable crystal can still have unstable vibrations.", "With 4f held in the core, any softening from those electrons' order or their response to a strain is left out. In our tests on 19 such crystals of trivalent lanthanides, eight of them elements, the bulk modulus was typically 4% from the measured one.", "The remaining notes are on the crystal's structure and ground state.", "A real form can lie above another if it is made at high pressure or temperature. DFT can also misrank two forms, as r²SCAN puts rutile above anatase, and hcp Co above bcc.", "Tm is calculated as trivalent, with its 4f electrons held in the core, so their moment and levels are left out. Its PAW file is pslibrary's, regenerated with an added f projector that was set by agreement with VASP.", "Tm's empty 4f level may really lie below the conduction band, and narrow the gap.", "The gap in r²SCAN is usually too narrow, unless a real 4f level lies inside it."], "values": {"bulk_modulus_GPa": 118, "shear_modulus_GPa": 58.2, "young_modulus_GPa": 150, "poisson_ratio": 0.29, "elastically_stable": true, "elastic_constants_GPa": {"C11": 208, "C12": 87.1, "C13": 60.1, "C33": 235, "C44": 46.2, "C14": -6.5}, "density_g_per_cm3": 7.85, "hydrostatic_bulk_modulus_GPa": 118, "bulk_modulus_bounds_GPa": [118, 118], "shear_modulus_bounds_GPa": [56.2, 60.2], "universal_anisotropy_index": 0.35, "bulk_over_shear_modulus": 2.03, "young_moduli_along_x_y_z_GPa": [165, 165, 210], "linear_compressibilities_along_x_y_z_per_TPa": [2.81, 2.81, 2.82], "longitudinal_sound_speed_km_per_s": 5.0, "transverse_sound_speed_km_per_s": 2.72, "mean_sound_speed_km_per_s": 3.04, "debye_temperature_K": 357, "minimum_lattice_thermal_conductivity_W_per_m_K": 0.9}, "structure": {"cell": {"a": 6.012, "c": 24.972}, "sites": [["Ba", "3a", 0, 0, 0], ["Ba", "6c", 0, 0, 0.418], ["Tm", "6c", 0, 0, 0.1571], ["Tm", "6c", 0, 0, 0.2819], ["O", "9d", 0.5519, 0, 0], ["O", "18f", 0.0129, 0.4593, 0.4438]], "relaxed_in": "r²SCAN", "starting_structure": "a measured one from the Crystallography Open Database"}, "ground_state": {"method": "r²SCAN", "program": "our DFT code", "energy_above_hull_meV_per_atom": 10, "magnetic_order_without_4f_moments": "none"}, "notes_on_the_results": {"notes": ["The remaining notes are on the crystal's structure and ground state.", "The crystal's relaxation began in space group R3 with 16 atoms in the primitive cell, and ended within 0.03 Å of the higher symmetry of space group R32.", "The crystal lies 10 meV per atom above another structure of this formula, one from our own calculations in space group R3."]}, "run_times": {"this_property": ["Our DFT code, r²SCAN relaxation in a fixed cell for the elastic constants, 5 runs (16 atoms, 81 k-points): from 13 s (1 step) to 45 s (4 steps) on 16 vCPUs (AMD EPYC), summing to 2.8 min."]}}